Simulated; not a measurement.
{"formula": "K3Na2SnP3", "space_group": "Cmce", "property": "point defect", "of": {"defect": "Mg on Na's site", "site": ["Na", "8d", 0.2446, 0, 0]}, "method": {"name": "r²SCAN+rVV10 supercell at one k-point, searched from several starting structures in PBEsol, corrected for its size, and set against HSE06's band edges", "program": "VASP 6.6.1, with our DFT code for the band edges and the permittivity, and pydefect 0.10.1 for the correction"}, "notes": ["Only the nearest neighbours are listed, so longer bonds may be left out.", "The remaining notes are on the crystal's structure and ground state.", "The gap in r²SCAN+rVV10 is typically 20 to 30% too narrow, by our tests."], "caution": "Some of these results are doubtful; see the notes after them.", "values": {"host_band_gap_eV": 1.82, "stable_charges": [1, 0], "further_charges_may_be_stable": true, "transition_levels": [{"charges": "+1/0", "above_valence_band_eV": null, "below_conduction_band_eV": null}], "formation_energy_with_fermi_level_at_valence_band_top_eV": {"+1": -0.72, "0": null}, "formation_energy_with_fermi_level_in_mid_gap_eV": 0.19, "growth_for_these_energies": {"favours_the_defect": "most", "chemical_potentials_from_elements_at_0_K_eV": {"Mg": -1.18, "Na": -0.49}, "in_equilibrium_with": ["solid KMgP from the Materials Project", "solid KSnP (structure by analogy)"]}, "unpaired_electrons": {"+1": 0, "0": 1}}, "structure": {"cell": {"a": 19.827, "b": 6.617, "c": 14.904}, "sites": [["K", "8f", 0, 0.2359, 0.1802], ["K", "16g", 0.1673, 0.228, 0.8239], ["Na", "8d", 0.0808, 0, 0], ["Na", "8d", 0.2446, 0, 0], ["Sn", "8d", 0.4114, 0, 0], ["P", "8f", 0, 0.2043, 0.407], ["P", "16g", 0.1583, 0.2205, 0.604]], "relaxed_in": "r²SCAN+rVV10", "starting_structure": "a calculated one from the Materials Project"}, "ground_state": {"method": "r²SCAN+rVV10", "program": "our DFT code", "energy_above_hull_meV_per_atom": 0, "magnetic_order": "none"}, "notes_on_the_results": {"notes": ["Charges from +1 to −1 were calculated, in a supercell of 72 atoms whose images lie 10.5 Å apart. There, at one mean-value k-point, away from Γ, VASP relaxed ten defect structures with PBEsol, and then, with r²SCAN+rVV10, the best at each charge that the defect held. A relaxation stops, often at its first step in the second functional, once it is predicted to gain under 4 meV more in the first or 8 meV in the second, and that gain is counted. One that runs out of steps may have up to 50 meV left. The size correction (after Kumagai and Oba) uses a static permittivity of 8.6 to 13.2 by axis. Of two sites it is on the one that is lowest at a charge of +1, by 0.12 eV in PBEsol. Its other charges were started only there, and on another site its levels may differ.", "Aligned by the mean electrostatic potential, HSE06's valence-band top lies 0.27 eV below r²SCAN+rVV10's, and its conduction-band bottom 0.10 eV above r²SCAN+rVV10's, whose gap is 1.45 eV with the supercell's settings. These values leave out spin–orbit coupling, which hardly changes the ground state's gap. Unless it is said below, a deep level stays put while those edges move, so its depth changes by that edge's shift.", "It isn't known whether the defect can turn negative.", "At a charge of +1, it has 4 P at 2.66 to 2.75 Å, 3 Na at 3.30 to 3.37 Å, 1 Sn at 3.33 Å and 2 K at 3.46 Å, where Na had 4 P at 2.87 to 2.96 Å, 3 Na at 3.25 to 3.32 Å, 1 Sn at 3.31 Å and 2 K at 3.39 Å. At a charge of 0 the defect has the localised electron. 28% of its orbital is on one Sn, with 41% in all on four P and 6% on another Sn nearby. The first Sn's 4 bonds to P, of 2.52 to 2.62 Å, lengthen by between 0.08 and 0.16 Å.", "The following capture's numbers are only for information, and aren't settled, since the energy of one of its two charges isn't. At a charge of 0 the defect can capture a hole from the valence-band top, which frees 1.39 eV. The atoms then move, by 2.2 amu^½ Å in mass-weighted distance, and give 0.51 eV to phonons, so the emission peaks at 0.88 eV. Of that relaxation, 0.15 eV is the correction for the cell's size, mostly for the ions' polarisation beyond it. The motion and its forces are only those within the cell. By the forces that set off that motion, the phonons' mean energy is 29 meV, and so the Huang–Rhys factor is 17. That makes the band 0.29 eV wide at half its height in the cold, and 0.40 eV at 300 K. The two states' parabolas cross 0.38 eV up, which is the classical barrier to capture without light. Any error in HSE06's gap passes into these energies.", "At a charge of −1 the extra electrons spread widely from each of the search's usual starting structures that settled in PBEsol, whose conduction band lies too low. So three distorted starting structures were relaxed again at a k-point where that band lies 0.10 eV higher. The lowest structure that kept those electrons localised was relaxed in r²SCAN+rVV10 at the usual k-point, and kept them there too.", "At a charge of 0 the electron is loosely trapped. In our tests such ones came out up to 1.1 eV deeper than in HSE06, so that charge's energy and levels aren't settled.", "These numbers aren't settled, and are only for information. With the Fermi level at the valence-band top, the formation energy came out at 0.66 eV at a charge of 0. A localised carrier's energy is from an orbital of the distorted cell without it, and moves with its band edge from r²SCAN to HSE06. Counted from the valence-band top, the runs put the level (+1/0) at 1.39 eV.", "With the Fermi level less than 0.72 eV above the valence-band top its energy is below zero, so it would form until it had pushed the Fermi level back."], "on_the_method": {"known_error": "Twenty donors' levels were 0.15 eV from measured ones on average, but the seven deeper than 0.1 eV were 0.4 off and the worst 1.4; formation energies were 0.5 eV off for Schottky and Frenkel pairs, nearly all in halides, and a like calculation of neutral oxygen vacancies was 0.8 eV off."}}, "run_times": {"this_property": ["Our DFT code, r²SCAN single point (36 atoms, 12 k-points): 25 s on 4 vCPUs (AMD EPYC).", "Our DFT code, r²SCAN single point (36 atoms, 48 k-points): 17 s on 16 vCPUs (AMD EPYC).", "Our DFT code, r²SCAN single point with band energies, 3 runs (36 atoms): from 10 s (24 k-points, bands at 4 k-points) to 27 s (12 k-points, bands at 59 k-points) on 16 vCPUs (AMD EPYC), summing to 57 s.", "Our DFT code, HSE06 single point with band energies (36 atoms, 6 k-points, bands at 2 k-points): 2.8 min on 32 vCPUs (Intel Xeon).", "Our DFT code, r²SCAN DFPT Γ-point phonons, permittivity and Born charges with their ground state (36 atoms, 16 k-points, further k-points of its own for the field's response): 3.0 min on 16 vCPUs (AMD EPYC).", "pydefect, finite-size charge corrections, 16 runs: 2 to 4 s each on 4 vCPUs, summing to 38 s.", "Its runs, timed or not, include those on the perfect crystal, and any on an element, but not those behind its hull of competing phases."]}}